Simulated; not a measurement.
{"formula": "Rb3KAg2H6", "space_group": "P-3m1", "property": "electric field gradients and quadrupole couplings", "method": {"name": "r²SCAN", "program": "dft", "known_error": "In our tests on 74 crystals, 83 quadrupole couplings of various elements lay typically 10% from the measured ones, and within 25% four times in five, though small ones can be far off."}, "notes": ["The gradients are for atoms at rest. Vzz is the tensor's principal value of largest size. A coupling is the size of eQVzz/h, for the isotope's tabulated quadrupole moment Q (Stone, IAEA, INDC(NDS)-0833, 2021). A site's number counts its element's sites in the structure's order.", "Our tests had no ²H.", "The remaining notes are on the crystal's structure and ground state.", "The gap in r²SCAN is typically 20 to 30% too narrow, by our tests."], "structure": {"cell": {"a": 6.498, "c": 7.563}, "sites": [["Rb", "1a", 0, 0, 0], ["Rb", "2d", "1/3", "2/3", 0.2824], ["K", "1b", 0, 0, 0.5], ["Ag", "2d", "1/3", "2/3", 0.7386], ["H", "6i", 0.1767, 0.8233, 0.7341]], "relaxed_in": "r²SCAN", "starting_structure": "a calculated one from the Alexandria database"}, "values": {"sites": {"Rb1": {"Vzz_1e21_V_per_m2": -2.83, "asymmetry": 0.0, "isotope": "87Rb", "quadrupole_coupling_size_MHz": 9.13, "highest_NQR_line_MHz": 4.57}, "Rb2": {"Vzz_1e21_V_per_m2": 5.99, "asymmetry": 0.0, "isotope": "87Rb", "quadrupole_coupling_size_MHz": 19.3, "highest_NQR_line_MHz": 9.66}, "K": {"Vzz_1e21_V_per_m2": -0.62, "asymmetry": 0.0, "Vzz_axis": "along c", "isotope": "39K", "quadrupole_coupling_size_MHz": 0.897, "highest_NQR_line_MHz": 0.449}, "Ag": {"Vzz_1e21_V_per_m2": 36.4, "asymmetry": 0.0}, "H": {"Vzz_1e21_V_per_m2": 0.66, "asymmetry": 0.19, "isotope": "2H", "quadrupole_coupling_size_MHz": 0.046, "highest_NQR_line_MHz": 0.036}}}, "ground_state": {"method": "r²SCAN", "program": "dft", "energy_above_hull_meV_per_atom": 19, "magnetic_order": "none"}, "run_times": {"this_property": ["r²SCAN single point with electric field gradients (12 atoms, 144 k-points): 9 s on 4 vCPUs (Intel Xeon)."]}}